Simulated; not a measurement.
{"formula": "Rb3Cd2FeCl9", "space_group": "C2/m", "property": "Bader charges", "method": {"name": "r²SCAN+U+rVV10 (U = 2.5 eV on Fe), with Bader's analysis of the density", "program": "our DFT code", "known_error": "In our tests on over 100 crystals, our DFT code's and VASP's mean charges of an element differed by 0.01 e in the median, and by about 0.3 e at most, in perchlorates, where our DFT code's match a calculation with all the electrons."}, "notes": ["A Bader charge is not an oxidation state: in a salt it's usually smaller, and in an alloy it also counts how the atoms share the space.", "Our own script averages the atoms' charges, and gives any maximum of the density on a bond between two like atoms of a non-metal or metalloid to those atoms.", "The remaining notes are on the crystal's structure and ground state.", "In our tests on five chlorides and bromides, the gap in r²SCAN with a U was up to 1.5 eV too narrow.", "r²SCAN+U+rVV10 can choose the wrong magnetic order, or give one to a crystal that really has none.", "With a U, an order of the d orbitals can distort a crystal far more than it really does."], "values": {"mean_charges_e": {"Rb": 0.89, "Cd": 1.24, "Fe": 1.38, "Cl": -0.73}, "mean_basin_volumes_Å3": {"Rb": 28.5, "Cd": 15.1, "Fe": 10.7, "Cl": 30.2}}, "structure": {"cell": {"a": 12.493, "b": 7.219, "c": 8.825, "beta": 90.19}, "sites": [["Rb", "2a", 0, 0, 0], ["Rb", "4i", 0.3318, 0, 0.6686], ["Cd", "4i", 0.334, 0, 0.1742], ["Fe", "2c", 0, 0, 0.5], ["Cl", "2b", 0, 0.5, 0], ["Cl", "4e", 0.25, 0.25, 0], ["Cl", "4i", 0.1693, 0, 0.3484], ["Cl", "8j", 0.0747, 0.2421, 0.6649]], "relaxed_in": "r²SCAN+U+rVV10 (U = 2.5 eV on Fe)", "starting_structure": "a calculated one from the Alexandria database"}, "ground_state": {"method": "r²SCAN+U+rVV10", "program": "our DFT code", "energy_above_hull_meV_per_atom": 21, "magnetic_order": "antiferromagnetic"}, "notes_on_the_results": {"notes": ["The remaining notes are on the crystal's structure and ground state.", "The crystal's relaxation began in space group P-3m1 with 15 atoms in the primitive cell, and didn't keep that symmetry."]}, "run_times": {"this_property": ["Our DFT code, r²SCAN+U+rVV10 single point with Bader charges (30 atoms, 64 k-points, spin-polarised): 63 s on 16 vCPUs (AMD EPYC)."]}}